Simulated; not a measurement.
{"formula": "PtF4", "space_group": "Cmce", "property": "relaxed structure and formation energy", "method": {"name": "r²SCAN+rVV10", "program": "our DFT code", "known_error": "On layered crystals in our tests, it missed measured formation enthalpies by 0.08 eV per atom and volumes by 1.9% on average; but in 131 F-rich crystals, r²SCAN+rVV10, mostly without a U, made every volume smaller than the measured one, by 6% on average. Its competing phases and elements may have used any of our builds. Put on one zero, their energies agreed within 0.13 meV per atom in nine of ten, but about one magnetic run in fifty ended in another state."}, "notes": ["The values with spin–orbit coupling rest on a further run, with no atom moved. All the others leave it out. In our tests on six compounds, our DFT code and VASP differed by 0.01 eV per atom on average in the coupling's effect on the formation energy.", "The hull is built from a list of measured and predicted phases of these elements, in the same method. Most of those were relaxed by a learned potential and then loosely by DFT, which in a few left the potential's cell as it was.", "In our tests the cohesive energies of 22 transition metals missed by 0.4 eV per atom on average, and a compound carries its elements' errors in proportion.", "A label such as F1 counts that element's sites, in the structure's order.", "The formation energy is relative to fcc Pt and F₂ molecules."], "caution": "Some of these results are doubtful; see the notes after them.", "structure": {"cell": {"a": 5.373, "b": 9.308, "c": 4.672}, "sites": [["Pt", "4a", 0, 0, 0], ["F", "8e", 0.25, 0.0928, 0.25], ["F", "8f", 0, 0.1535, 0.7279]], "relaxed_in": "r²SCAN+rVV10", "before_relaxation": {"source": "a calculated one from the Alexandria database", "space_group": "P2_1/c", "cell": {"a": 5.731, "b": 4.852, "c": 5.521, "beta": 118.06}, "sites": [["Pt", "2a", 0, 0, 0], ["F", "4e", 0.1681, 0.25, 0.3321], ["F", "4e", 0.3007, 0.7472, 0.6457]]}}, "values": {"formation_energy_eV_per_atom": -1.386, "energy_above_hull_meV_per_atom": 73, "cohesive_energy_eV_per_atom": 3.32, "band_gap_eV": 0.51, "gap_is_direct": false, "least_direct_gap_eV": 0.52, "density_g_per_cm3": 7.71, "volume_Å3_per_atom": 11.68, "magnetic_order": "none", "formation_energy_with_spin_orbit_eV_per_atom": -1.418, "band_gap_with_spin_orbit_eV": 0.56, "least_direct_gap_with_spin_orbit_eV": 0.62, "dimensions_of_bonding": 2, "is_polar": false, "nearest_neighbours_Å": {"Pt–F": 1.91}, "neighbours": {"Pt": "6 F (2 at 1.91 and 4 at 1.98 Å) [PtF₆ octahedron, angles 86 to 94°]", "F1": "2 Pt at 1.98 Å (128° apart)", "F2": "1 Pt at 1.91 Å"}, "shortest_distances_of_other_pairs_Å": {"Pt–Pt": 3.56}, "lowest_mixture_of_other_formulas": [{"formula": "PtF5", "space_group": "P2_1/c", "share_of_atoms": 0.6, "formation_energy_eV_per_atom": -1.332, "structure_is_from": "the Materials Project"}, {"formula": "PtF3", "space_group": "R-3c", "share_of_atoms": 0.4, "formation_energy_eV_per_atom": -1.301, "structure_is_by_analogy": true}], "energy_above_that_mixture_meV_per_atom": -66}, "measured": ["Measured on PtF4 (Fdd2): density 7.08 g/cm³.", "Measured on PtF4 (Fdd2): formation enthalpy -681.2 kJ/mol, or -1.412 eV per atom (at 298 K, by solution calorimetry).", "Measured on PtF4 (Fdd2): formation enthalpy -681.2 kJ/mol (at 298 K, by solution calorimetry).", "Measured on PtF4 (Fdd2): volume 12.71 Å³/atom (293 K, diffraction)."], "notes_on_the_results": {"notes": ["DFT reaches this structure both by itself and after a learned potential has taken the relaxation's first steps. No distortion of lower symmetry was looked for, except any that an order of spins or orbitals brings, so the crystal may be unstable against one.", "With a gap as narrow as this crystal's, r²SCAN+rVV10 can put the wrong valley lowest, as it does in Ge.", "The crystal's relaxation began in space group P2_1/c with 10 atoms in the primitive cell, and ended within 0.03 Å of the higher symmetry of space group Cmce.", "Through its 6 F, Pt shares corners with 4 Pt (Pt–F–Pt 128°).", "The strongest bonds, judged by their lengths, form layers, and the shortest contact between those is F–F at 2.72 Å.", "The crystal lies 73 meV per atom above another structure of this formula, a measured one (COD 4030430) in space group Fdd2. That structure has a formation energy of −1.458 eV per atom and 12.3 Å³ per atom, and is listed with 10 atoms in its primitive cell. On its own mesh of k-points, that structure's gap is 1.9 eV in r²SCAN+rVV10.", "No moments survive from a start with parallel spins.", "The band gap is indirect, from the zone-boundary point k = (0, 1, 0) to Γ. The least direct gap lies at Γ. Here k is in the reciprocal axes of the conventional cell.", "In our tests on compounds of Rh, Ir, Pd, Pt or Au with oxygen or a halogen, so narrow a gap in r²SCAN+rVV10 was typically 45 to 65% narrower than HSE06's, which may itself be too wide."]}, "run_times": {"relaxation_and_ground_state": ["The learned potential PET-MAD, first guess at the structure, which DFT may not use (10 atoms): 10 s on 4 vCPUs (AMD EPYC).", "Our DFT code, r²SCAN+rVV10 single point, 3 runs (10 atoms): from 7 s (96 k-points) to 11 s (100 k-points, spin-polarised) on 4 vCPUs, summing to 28 s.", "Our DFT code, r²SCAN+rVV10 single point, 2 runs (10 atoms, 384 k-points): 6 to 11 s each on 16 vCPUs.", "Our DFT code, r²SCAN+rVV10 relaxation, 4 runs (10 atoms): from 6 s (96 k-points, 7 steps) to 12 s (320 k-points, 2 steps) on 16 vCPUs, summing to 36 s.", "Our DFT code, r²SCAN+rVV10 single point with band energies (10 atoms, 192 k-points, bands at 310 k-points): 9 s on 16 vCPUs (AMD EPYC).", "Our DFT code, r²SCAN+rVV10 single point with band energies (10 atoms, 192 k-points, bands at 21 k-points): 10 s on 4 vCPUs (Intel Xeon).", "Our DFT code, r²SCAN+rVV10+SOC single point with band energies (10 atoms, 96 k-points, bands at 14 k-points): 7 s on 16 vCPUs (AMD EPYC).", "Together these used 22 vCPU-minutes."]}}